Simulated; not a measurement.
{"formula": "Ni3OF5", "space_group": "P1", "property": "relaxed structure and formation energy", "method": {"name": "r²SCAN+U (U = 2.4 eV on Ni)", "program": "dft", "known_error": "On oxides and halides with a U in our tests, it missed measured formation enthalpies by 0.03 eV per atom and volumes by 1% on average. Its competing phases and elements may have used any of our builds. Put on one zero, their energies agreed within 0.13 meV per atom in nine of ten, but about one magnetic run in fifty ended in another state."}, "notes": ["A learned potential took the relaxation's first steps, and DFT finished it. No distortion of lower symmetry was looked for, except any that an order of spins or orbitals brings, so the crystal may be unstable against one.", "The hull is built from a list of measured and predicted phases of these elements, in the same method. Most of those were relaxed by a learned potential and then loosely by DFT, which in a few left the potential's cell as it was.", "The energies of the metals with a U, and of O₂, F₂ and Cl₂, each have a shift that is fitted to measured formation enthalpies.", "In our tests on fluorides of Cr and Co, the method favoured the metal's higher valence by about 0.2 eV per metal atom, which bears on the energy above the hull.", "A label such as Ni1 counts that element's sites, in the structure's order.", "The formation energy is relative to Ni's fitted energy, O₂'s fitted energy and F₂'s fitted energy.", "Its gap is called direct or indirect in the zone of the magnetic cell, which is twice as large as the crystal's primitive cell and folds its bands.", "In our tests on five chlorides and bromides, the gap in r²SCAN with a U was up to 1.5 eV too narrow. We have tested no fluoride, whose gap may be several eV too narrow.", "r²SCAN+U can choose the wrong magnetic order, or give one to a crystal that really has none."], "caution": "Some of these results are doubtful; see the notes after them.", "structure": {"cell": {"a": 4.655, "b": 5.566, "c": 7.68, "alpha": 86, "beta": 89.26, "gamma": 89}, "sites": [["Ni", "1a", 0, 0, 0], ["Ni", "1a", 0.0011, 0.3317, 0.6643], ["Ni", "1a", 0.4774, 0.8465, 0.6736], ["Ni", "1a", 0.4844, 0.1716, 0.341], ["Ni", "1a", 0.487, 0.5123, 0.9988], ["Ni", "1a", 0.989, 0.6713, 0.3352], ["O", "1a", 0.2939, 0.1366, 0.5672], ["O", "1a", 0.2946, 0.8024, 0.9018], ["F", "1a", 0.1862, 0.9709, 0.2356], ["F", "1a", 0.1873, 0.3049, 0.9015], ["F", "1a", 0.1893, 0.6363, 0.5669], ["F", "1a", 0.294, 0.4707, 0.2336], ["F", "1a", 0.6854, 0.2057, 0.1024], ["F", "1a", 0.6885, 0.8721, 0.4397], ["F", "1a", 0.6934, 0.5391, 0.7649], ["F", "1a", 0.792, 0.0411, 0.7706], ["F", "1a", 0.7925, 0.7068, 0.1028], ["F", "1a", 0.794, 0.372, 0.4345]], "relaxed_in": "r²SCAN+U (U = 2.4 eV on Ni)", "before_relaxation": {"source": "a calculated one from the Alexandria database", "space_group": "P1", "cell": {"a": 4.703, "b": 5.628, "c": 7.772, "alpha": 86.15, "beta": 89.34, "gamma": 89.1}, "sites": [["Ni", "1a", 0, 0, 0], ["Ni", "1a", 0.0006, 0.3311, 0.6643], ["Ni", "1a", 0.4804, 0.8438, 0.6723], ["Ni", "1a", 0.4856, 0.1702, 0.3396], ["Ni", "1a", 0.4881, 0.5103, 0.9989], ["Ni", "1a", 0.9891, 0.6695, 0.3345], ["O", "1a", 0.2947, 0.1348, 0.5667], ["O", "1a", 0.2957, 0.8013, 0.9011], ["F", "1a", 0.1862, 0.9684, 0.2353], ["F", "1a", 0.1876, 0.3037, 0.9004], ["F", "1a", 0.1888, 0.6345, 0.566], ["F", "1a", 0.2946, 0.4687, 0.2331], ["F", "1a", 0.6856, 0.2052, 0.1021], ["F", "1a", 0.6897, 0.8717, 0.439], ["F", "1a", 0.6933, 0.5384, 0.7652], ["F", "1a", 0.7933, 0.0406, 0.7705], ["F", "1a", 0.7938, 0.7069, 0.1022], ["F", "1a", 0.7947, 0.3713, 0.435]]}}, "values": {"formation_energy_eV_per_atom": -1.994, "energy_above_hull_meV_per_atom": 69, "band_gap_eV": 1.16, "gap_is_direct": false, "least_direct_gap_eV": 1.23, "density_g_per_cm3": 4.8, "volume_Å3_per_atom": 11.02, "magnetic_order": "antiferromagnetic", "kind_of_order_is_decided_in_this_method": true, "net_moment_μB_per_formula_unit": 0.0, "dimensions_of_bonding": 3, "is_polar": true, "nearest_neighbours_Å": {"Ni–O": 1.9, "Ni–F": 1.97}, "neighbours": {"Ni1, Ni2, Ni4 and Ni5": "1 O at 1.90 to 1.94 Å and 5 F at 2.00 to 2.05 Å [NiOF₅ octahedron, angles 79 to 102°]", "Ni3": "2 O at 1.94 and 1.95 Å and 4 F at 2.01 to 2.05 Å [NiO₂F₄ octahedron, angles 80 to 104°]", "Ni6": "6 F at 1.97 to 2.02 Å [NiF₆ octahedron, angles 81 to 99°]", "O1 and O2": "3 Ni at 1.90 to 1.95 Å", "F1, F2, F3, F4, F6, F8, F9 and F10": "3 Ni at 1.97 to 2.03 Å", "F5 and F7": "3 Ni at 2.00 to 2.05 Å"}, "shortest_distances_of_other_pairs_Å": {"Ni–Ni": 3.01}, "lowest_mixture_of_other_formulas": [{"formula": "NiF2", "space_group": "P4_2/mnm", "share_of_atoms": 0.833, "formation_energy_eV_per_atom": -2.309, "structure_is_from": "the Materials Project"}, {"formula": "Ni7O8", "space_group": "Fm-3m", "share_of_atoms": 0.119, "formation_energy_eV_per_atom": -1.166, "structure_is_from": "our own calculations"}, {"formula": "O2", "share_of_atoms": 0.048}], "energy_above_that_mixture_meV_per_atom": 69}, "notes_on_the_results": {"notes": ["Through their 1 O and 5 F, Ni1, Ni2, Ni4 and Ni5 each share edges with 2 Ni, and corners with 8 Ni (Ni–O/F–Ni 128 to 134°). Through its 2 O and 4 F, Ni3 shares edges with 2 Ni, and corners with 8 Ni (Ni–O/F–Ni 128 to 134°). Through its 6 F, Ni6 shares edges with 2 Ni, and corners with 8 Ni (Ni–F–Ni 128 to 133°).", "Another structure of this formula, one from the Materials Project in space group Amm2, lies 1 meV per atom below the crystal, which counts as a tie, and has nearly the same volume.", "A non-collinear magnetic order, of which none was calculated, is likely to be lower.", "Occupations of the d shells' natural orbitals, out of 1 for each spin, with U = 2.4 eV on Ni: Ni1, majority 1.00 × 4, 0.99 and minority 1.00 × 2, 0.92, 0.15, 0.10; Ni2, majority 1.00 × 4, 0.99 and minority 1.00 × 2, 0.91, 0.15, 0.10; Ni3, majority 1.00 × 5 and minority 1.00, 0.95, 0.93, 0.16, 0.13; Ni4, majority 1.00 × 5 and minority 1.00 × 2, 0.93, 0.14, 0.10. Other sites are left out."]}, "run_times": {"relaxation_and_ground_state": ["The learned potential PET-OMat, first guess at the structure, which DFT may not use (18 atoms): 15 s on 4 vCPUs (AMD EPYC).", "r²SCAN+U single point, 29 runs (spin-polarised): from 10 s (36 atoms, 18 k-points, light settings) to 1.8 min (36 atoms, 96 k-points) on 16 vCPUs, summing to 15 min.", "r²SCAN+U single point, 28 runs (18 atoms, light settings): from 18 s (36 k-points) to 40 s (36 k-points, spin-polarised) on 4 vCPUs (Intel Xeon), summing to 14 min.", "r²SCAN+U relaxation, 3 runs (spin-polarised): from 23 s (18 atoms, 48 k-points, 5 steps) to 4.8 min (36 atoms, 96 k-points, 4 steps) on 16 vCPUs (Intel Xeon), summing to 5.7 min.", "r²SCAN+U single point with band energies, 2 runs (36 atoms, 96 k-points, spin-polarised): 3.8 min (bands at 59 k-points) and 5.3 min (bands at 144 k-points) on 16 vCPUs (Intel Xeon).", "Together these used 8.8 vCPU-hours."]}}